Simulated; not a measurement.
{"formula": "BeInF3", "space_group": "Pnma", "property": "orbital make-up of the electronic states", "method": {"name": "r²SCAN, with Löwdin's projections of the states", "program": "our DFT code", "known_error": "In our tests on 61 crystals, our DFT code and VASP agreed within 0.05 eV on a centre and 1 point on a share nine times in ten, but another choice of orbitals often changes a share by 10 to 60% of itself, and typically moves a centre by 0.1 eV, or by 0.3 for an early metal's d and 0.7 for a metal's p."}, "notes": ["Our DFT code projects the states on free atoms' orbitals, made orthogonal by Löwdin's method, and our own script averages over energy, so counts and shares are approximate.", "A shell's centre is the mean energy of the middle 80% of its filled states, over all its element's atoms, and its marks are the means around their 10% and 90% points. Its count includes its share of the bonds, so a formally empty shell has one too.", "What a shell has below the lowest energy that is counted, as in the 2s bands of N, O and F, is left out, so its count can be short.", "Energies are from the valence-band top, and states are counted down to −12 eV, or −17 for In 5s. A shell may have gaps between its marks, so its centre is a mean and needn't be a level. Weight in a distant band can pull a mark far out, and the centre too.", "The shares of the highest filled and the lowest empty state are means over any states that are degenerate with them. Those within 0.3 eV can differ, since a flatter band nearby can outweigh that state.", "The rest of the states lies in shells that aren't named, such as most elements' outer s, or in no orbital, as between the atoms.", "These states are calculated without spin–orbit coupling, which would split In 5p.", "The remaining notes are on the crystal's structure and ground state.", "The gap of a halide in r²SCAN is typically 25 to 35% too narrow, by our tests."], "values": {"filled_shells": {"In 5s": {"electrons_per_atom": 1.7, "centre_eV": -1.69, "lower_mark_eV": -5.6, "upper_mark_eV": -0.4}, "In 5p": {"electrons_per_atom": 0.5, "centre_eV": -4.2, "lower_mark_eV": -6.0, "upper_mark_eV": -0.9}, "F 2p": {"electrons_per_atom": 5.6, "centre_eV": -4.64, "lower_mark_eV": -6.7, "upper_mark_eV": -3.3}}, "shares_within_0.3_eV_of_the_valence_band_top_percent": {"In 5s": 84, "F 2p": 12, "In 5p": 3, "the rest": 1}, "shares_within_0.3_eV_of_the_conduction_band_bottom_percent": {"In 5p": 84, "F 2p": 7, "In 5s": 1, "the rest": 8}, "shares_of_the_highest_filled_state_percent": {"In 5s": 90, "F 2p": 9}, "shares_of_the_lowest_empty_state_percent": {"In 5p": 85, "F 2p": 5, "the rest": 10}}, "structure": {"cell": {"a": 4.67, "b": 11.268, "c": 5.527}, "sites": [["Be", "4c", 0.0487, 0.25, 0.4164], ["In", "4a", 0, 0, 0], ["F", "4c", 0.3782, 0.25, 0.3358], ["F", "8d", 0.0123, 0.634, 0.4553]], "relaxed_in": "r²SCAN", "starting_structure": "a calculated one from the Alexandria database"}, "ground_state": {"method": "r²SCAN", "program": "our DFT code", "energy_above_hull_meV_per_atom": 72, "magnetic_order": "none"}, "run_times": {"this_property": ["Our DFT code, r²SCAN single point with density of states (20 atoms, 90 k-points, 600-point k-mesh for the density of states): 38 s on 16 vCPUs (Intel Xeon)."]}}